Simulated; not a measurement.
{"formula": "KAuSe5", "space_group": "Ibam", "property": "refractive index and optical absorption", "method": {"name": "r²SCAN+rVV10 by independent particles, moved to HSE06's gap, without excitons, local fields, phonons or spin–orbit coupling", "program": "dft", "known_error": "In our tests on 54 crystals with direct gaps over 1.2 eV, it missed the refractive index measured below the gap by 3% on average, while Abbe numbers were about a quarter too high, and absorption near the edge was often only half the measured."}, "notes": ["Local fields, which are strong in a molecule or a molecular ion, would lower the index most along its bonds, and can halve the birefringence. If p, d or f levels of Au form a band edge, spin–orbit coupling mixes them, which can brighten a weak or forbidden transition, though not one that parity forbids, and can shrink the spread between polarisations.", "The onsets share the error of HSE06's gap. In our tests on 150 semiconductors to which it gave 1 to 4 eV, HSE06 missed the measured gap by 0.3 eV on average, and was up to about 1 eV too narrow in ionic ones.", "The remaining notes are on the crystal's structure and ground state.", "The gap in r²SCAN+rVV10 is typically 20 to 30% too narrow, by our tests."], "caution": "Some of these results are doubtful; see the notes after them.", "structure": {"cell": {"a": 8.509, "b": 11.302, "c": 16.48}, "sites": [["K", "4a", 0, 0, 0.25], ["K", "4d", 0.5, 0, 0], ["Au", "8g", 0, 0.3701, 0.25], ["Se", "8j", 0.0606, 0.1502, 0], ["Se", "16k", 0.2114, 0.3715, 0.1507], ["Se", "16k", 0.2262, 0.1693, 0.1138]], "relaxed_in": "r²SCAN+rVV10", "starting_structure": "a measured one from the Crystallography Open Database"}, "values": {"refractive_index_at_long_wavelengths": 2.7, "electronic_permittivity": 7.27, "refractive_index_at_589_nm": 3.38, "refractive_index_at_589_nm_by_polarisation": {"along a": 2.8, "along b": 3.54, "along c": 3.73}, "birefringence_at_long_wavelengths": 0.443, "birefringence_at_589_nm": 0.923, "abbe_number": null, "onset_of_direct_absorption_at_1_per_μm_eV": 1.9, "onset_above_band_gap_eV": 0.13, "onset_of_direct_absorption_at_10_per_μm_eV": 2.3, "direct_absorption_at_589_nm_per_μm": 5.0, "efficiency_of_an_ideal_solar_cell_0.5_μm_thick_by_direct_absorption_percent": 23.3}, "ground_state": {"method": "r²SCAN+rVV10", "program": "dft", "energy_above_hull_meV_per_atom": 17, "magnetic_order": "none"}, "notes_on_the_results": {"notes": ["Every transition is moved up by 0.53 eV, which makes the least direct gap 1.78 eV, as in HSE06. That is also its band gap.", "The transition across r²SCAN+rVV10's least direct gap, at Γ, is forbidden or nearly so: its Kane energy 2|p|²/m is under 0.01 eV. The first transition at that point whose mean Kane energy is 1 eV or more lies 1.02 eV higher.", "Some polarisation reaches 1 per μm at 1.85 eV, and at 2.02 eV all of them do, a spread of 0.17 eV. By axis, it is first reached at 2.02 eV along a, 1.98 eV along b and 1.85 eV along c.", "Up to 9 eV, the mean ε₂, smoothed by 0.1 eV, has peaks of 7.3 at 3.9 eV, 6.7 at 5.5 eV and 6.1 at 7.5 eV.", "Light of 589 nm lies above the direct gap, so the index there is the real part of a complex one, which we haven't tested and which can change fast with the wavelength. The mean index rises by 0.2881 from 656 to 486 nm, for an Abbe number of 8.3, which doesn't count, since the crystal absorbs at or near those wavelengths.", "Sunlight (AM1.5G) offers 20.3 mA/cm² above the band gap of 1.78 eV, of which a film 500 nm thick on a mirror, with no reflection at its front, absorbs 17.2. With only the radiative loss of a perfect absorber with that gap, a film's efficiency would be 23.3%."]}, "run_times": {"this_property": ["HSE06 single point with band energies (28 atoms, 16 k-points, bands at 3 k-points): 44 s on 32 vCPUs (AMD EPYC).", "r²SCAN+rVV10 single point with independent-particle optics (28 atoms, 24 k-points, 12-point k-mesh for the optics, 356 bands, k·p interpolation between the k-points): 79 s on 16 vCPUs (AMD EPYC).", "r²SCAN+rVV10 single point with independent-particle optics (28 atoms, 24 k-points, 1 k-point for the optics, 43 empty bands): 36 s on 16 vCPUs (AMD EPYC).", "Together these used 54 vCPU-minutes."]}}